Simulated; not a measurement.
{"formula": "In2O3", "space_group": "Ia-3", "property": "point defect", "of": {"defect": "interstitial F"}, "method": {"name": "r²SCAN supercell at one k-point, searched from several starting structures in PBEsol, corrected for its size, and set against HSE06's band edges, with the energies of the states that are stable or nearly so from a larger supercell of 160 atoms", "program": "VASP 6.6.1, with our DFT code for the band edges and the permittivity, and pydefect 0.10.1 for the correction", "known_error": "This sort of defect wasn't checked systematically, but donors' levels deeper than 0.1 eV were 0.4 eV from measured ones on average, and anion vacancies' 0.6 eV, and localised holes were up to 0.8 eV too deep; formation energies were 0.5 eV off for Schottky and Frenkel pairs, nearly all in halides, and a like calculation of neutral oxygen vacancies was 0.8 eV off; those tests had no larger supercell."}, "notes": ["F₂ and O₂ are taken as no richer than at 1000 K and 1 bar, and all else is at 0 K.", "Only its likeliest places were calculated, so a lower one may have been missed. Only the nearest neighbours are listed, so longer bonds may be left out. HSE06 often makes so wide a gap too narrow, by a few tenths of an eV or, in the widest, by over 2 eV, so levels may lie further from one edge or both than is given, and one just inside the true gap may be missed. The edges' error also passes into the formation energies of charged states, and of those with a shallow or localised carrier.", "The remaining notes are on the crystal's structure and ground state.", "The gap of an oxide of Zn, Cd, In or tetravalent Sn in r²SCAN is often half the real one."], "caution": "Some of these results are doubtful; see the notes after them.", "values": {"host_band_gap_eV": 2.6, "stable_charges": [0, -1], "further_charges_may_be_stable": true, "transition_levels": [{"charges": "0/-1", "above_valence_band_eV": 1.12, "below_conduction_band_eV": 1.48, "kind": "hole localised at the defect"}], "formation_energy_with_fermi_level_at_valence_band_top_eV": {"+1": 2.9, "0": 2.34, "-1": 3.46}, "formation_energy_with_fermi_level_in_mid_gap_eV": 2.16, "growth_for_these_energies": {"favours_the_defect": "most", "chemical_potentials_from_elements_at_0_K_eV": {"F": -2.83}, "in_equilibrium_with": ["O₂ gas at 1000 K and 1 bar", "solid InOF from the Materials Project"]}, "unpaired_electrons": {"0": 1, "-1": 0}, "capture_of_a_carrier": {"charge_before": 0, "captures": "electron", "zero_phonon_line_eV": 1.48, "relaxation_energy_eV": 1.12, "mean_phonon_energy_meV": 40, "huang_rhys_factor": 28.3, "classical_barrier_to_nonradiative_capture_eV": 0.03, "emission_peak_if_radiative_eV": null, "emission_width_at_300_K_eV": null}}, "structure": {"cell": {"a": 10.158}, "sites": [["In", "8a", 0, 0, 0], ["In", "24d", 0.2839, 0, 0.25], ["O", "48e", 0.0954, 0.1402, 0.6321]], "relaxed_in": "r²SCAN", "starting_structure": "a measured one from the Crystallography Open Database"}, "ground_state": {"method": "r²SCAN", "program": "our DFT code", "energy_above_hull_meV_per_atom": 0, "magnetic_order": "none"}, "notes_on_the_results": {"notes": ["Charges from +1 to −1 were calculated, in a supercell of 80 atoms whose images lie 10.2 Å apart. There, at one mean-value k-point, away from Γ, VASP relaxed 13 defect structures with PBEsol, and then, with r²SCAN, the best at each charge that the defect held. A relaxation stops, often at its first step in the second functional, once it is predicted to gain under 4 meV more in the first or 8 meV in the second, and that gain is counted. One that runs out of steps may have up to 50 meV left. The size correction (after Kumagai and Oba) uses a static permittivity of 10.5.", "Aligned by the mean electrostatic potential, HSE06's valence-band top lies 0.72 eV below r²SCAN's, and its conduction-band bottom 0.21 eV above r²SCAN's, whose gap is 1.66 eV with the supercell's settings. Unless it is said below, a deep level stays put while those edges move, so its depth changes by that edge's shift.", "With r²SCAN, VASP also relaxed the states that are stable or nearly so in a larger supercell, of 160 atoms whose images lie 14.4 Å apart, and corrected them likewise. That changed their energies by +0.10 eV at 0 with the hole trapped and −0.13 eV at −1. The results include those changes, while the structures, the relaxation that follows a capture and any other state's energy are the first cell's. Counting from the valence-band top, the first cell alone gave (0/−1) at 1.35 eV. A still larger cell might move (0/−1) by up to as much again, either way.", "At the level (0/−1) the hole is localised on a single O (one with 4 In neighbours). Its energy is taken from the orbital that it empties, in the distorted cell with that orbital filled, since r²SCAN would spread it out, and moves with the valence-band top from r²SCAN to HSE06. It isn't known whether the defect can turn positive, since no starting structure put a second hole into the first one's distortion.", "At a charge of −1, it has 4 In at 2.24 to 2.37 Å and 6 O at 2.44 to 2.52 Å. At a charge of 0 the defect has the localised hole. 74% of its orbital is on one O, with 8% on one F nearby. The O's 4 bonds to In, of 2.10 to 2.29 Å, lengthen by between 0.00 and 0.75 Å. The O moves 0.54 Å relative to those neighbours.", "At a charge of +1 it or the atoms near it can rearrange, but the best such structure that was found misses being stable by 0.56 eV where it comes nearest: it has 1 O at 1.57 Å.", "From its element at 0 K, whatever else that would form, it costs 2.83 eV less.", "At a charge of 0 the defect can capture an electron from the conduction-band bottom, which frees 1.48 eV. The atoms then move, by 5.3 amu^½ Å in mass-weighted distance, and give 1.12 eV to phonons, so the emission peaks at 0.36 eV. Of that relaxation, 0.26 eV is the correction for the cell's size, mostly for the ions' polarisation beyond it. The motion and its forces are only those within the cell. By the forces that set off that motion, the phonons' mean energy is 40 meV, and so the Huang–Rhys factor is 28. That makes the band 0.50 eV wide at half its height in the cold, and 0.62 eV at 300 K. The two states' parabolas cross 0.03 eV up, which is the classical barrier to capture without light. Any error in HSE06's gap passes into these energies. Stiff modes rule the phonons' mean energy, so the Huang–Rhys factor is a lower bound. By these energies so much of what the capture frees goes to phonons that it would hardly give light, so its peak and width are only for information. In our tests in GaN, this method's emission peaks were 0.15 to 0.9 eV too low.", "By this method a hole also traps itself in the perfect crystal, by 0.34 eV, so no more than the rest of its depth binds it to the defect.", "The functionals r²SCAN, HSE06 and DD-RSH-CAM agree that this defect can turn negative (an acceptor level), but not on whether it can also turn positive (a donor level): in r²SCAN and HSE06 it is stable at a charge of 0 and −1; in DD-RSH-CAM at +1, 0 and −1. A level counts here however deep it is, and needn't dope the crystal. Further charges may be stable in each. The one level that can be compared is (0/−1): r²SCAN, HSE06 and DD-RSH-CAM put it 43%, 33% and 53% of the way up their gaps, and differ by 20% of the gap. These results aren't independent: each hybrid starts from r²SCAN's structures and spins and tries no other charge, and r²SCAN takes HSE06's band edges.", "Across a series of dopants between the atoms in this crystal, r²SCAN and HSE06 agree on the trend of the levels that both give as values. Among 5 dopants, 11 pairs of those levels have the same charges and lie at least 5% of the gap apart in some functional, and both put 11 of these pairs in the same order. That leaves out any level that one of them doesn't settle, on which they may agree less. On whether a dopant can turn positive, negative, both or neither anywhere in the gap, they agree for 7 of the 7 whose stable charges both give. DD-RSH-CAM has too few of those levels to be compared."]}, "run_times": {"this_property": ["Our DFT code, r²SCAN single point (40 atoms, 3×3×3 k-mesh): 7 s on 4 vCPUs (AMD EPYC).", "Our DFT code, HSE06 single point with band energies (40 atoms, 3×3×3 k-mesh, bands at 4 k-points): 1.7 min on 32 vCPUs (AMD EPYC).", "Our DFT code, r²SCAN single point with band energies (40 atoms, 32 k-points, bands at 4 k-points): 18 s on 4 vCPUs (AMD EPYC).", "Our DFT code, r²SCAN DFPT Γ-point phonons, permittivity and Born charges with their ground state (40 atoms, 3×3×3 k-mesh, further k-points of its own for the field's response): 2.6 min on 16 vCPUs (AMD EPYC).", "pydefect, finite-size charge corrections, 25 runs: 2 to 5 s each on 4 vCPUs (AMD EPYC), summing to 81 s.", "Its runs, timed or not, include those on the perfect crystal, and any on an element, but not those behind its hull of competing phases."]}}